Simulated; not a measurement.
{"formula": "Cs3HBr2", "space_group": "P-3m1", "property": "effective masses", "method": {"name": "r²SCAN+rVV10 without spin–orbit coupling or phonons, as the bare bands' conductivity masses, averaged over each edge's carriers at 300 K", "program": "The DFT code and BoltzTraP2 26.3.1", "known_error": "We have no test on bands as narrow as its holes', whose masses depend strongly on the functional, and whose real carriers often hop as small polarons, while in our tests the electrons' masses of 12 semiconductors were 8% off HSE06's."}, "notes": ["A carrier's mass is the harmonic mean over directions.", "The distance to the next band is the least at one k-point, among the states within 0.1 eV of the edge.", "Values are capped at 50 mₑ. A heavier mass is only rough, and the interpolation's noise can make it far too light.", "The remaining notes are on the crystal's structure and ground state.", "The gap in r²SCAN+rVV10 is typically 20 to 30% too narrow, by our tests."], "structure": {"cell": {"a": 4.887, "c": 12.08}, "sites": [["Cs", "1a", 0, 0, 0], ["Cs", "2d", "1/3", "2/3", 0.3647], ["H", "1b", 0, 0, 0.5], ["Br", "2d", "1/3", "2/3", 0.8174]], "relaxed_in": "r²SCAN+rVV10", "starting_structure": "a calculated one from the Open Quantum Materials Database"}, "values": {"electron_mass_mₑ": 0.51, "electron_masses_by_direction_mₑ": {"in the ab plane": 0.49, "along c": 0.56}, "electron_density_of_states_mass_mₑ": 0.5, "effective_density_of_conduction_states_at_300_K_per_cm3": 8.8e+18, "conduction_bottom_at": "A", "distance_to_the_next_conduction_band_eV": 0.73, "hole_mass_mₑ": 21, "hole_masses_by_direction_mₑ": {"in the ab plane": 14, "along c": "over 50"}, "hole_density_of_states_mass_mₑ": 19, "effective_density_of_valence_states_at_300_K_per_cm3": 2.1e+21, "valence_top_at": "H", "distance_to_the_next_valence_band_eV": 1.69}, "ground_state": {"method": "r²SCAN+rVV10", "program": "dft", "energy_above_hull_meV_per_atom": 44, "magnetic_order": "none"}, "notes_on_the_results": {"notes": ["Holes, whose edge lies at H: 13.9 mₑ in the ab plane and 1100 along c, with a harmonic mean of 20.7. Their density-of-states mass, with all bands and valleys, is 18.9 mₑ. At the edge's own wavevector, the next band lies 1.92 eV lower. Among the states within 0.1 eV of the edge, that vertical distance falls to about 1.69 eV."]}, "run_times": {"this_property": ["r²SCAN+rVV10 single point with band energies, 3 runs (6 atoms, 50 k-points): from 5 s (bands at 31 k-points) to 6 s (bands at 78 k-points) on 4 vCPUs, summing to 16 s.", "r²SCAN+rVV10 single point with band energies, 3 runs (6 atoms, 50 k-points): from 4 s (bands at 141 k-points) to 7 s (bands at 320 k-points) on 16 vCPUs (AMD EPYC), summing to 17 s.", "BoltzTraP2, band interpolation and Boltzmann transport (6 atoms, 3 bands, 213 irreducible k-points): 8 s on 4 vCPUs (Intel Xeon).", "Together these used 6.1 vCPU-minutes."]}}